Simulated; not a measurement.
{"series": "Crystals of Fe2 with 6 ligands bound by 1 C, 1 ligand bound by 2 Se to 2 metal atoms", "what_changes": "the ligands, or the crystal's form", "about": "These values are gathered from the members' own records, and the series may have further members that aren't given here. A pair of members is compared in the methods that have both. The methods disagree on it if two put it in opposite orders, each by more than any stated margin, and it's otherwise too close to tell if one is within that margin. Signs are counted likewise. A percentage is null where the mean size is within the margin. Agreement between methods doesn't show that they're right.", "quantities": [{"quantity": "the static energy of sublimation, in kJ/mol", "methods_and_checks": ["Plane-wave PAW DFT in VASP 6.6.1, at 520 eV, without spin–orbit coupling. rev-vdW-DF2 relaxed the crystal, with its cell and in its starting symmetry unless a mode at Γ proved clearly unstable, and the free molecule. r²SCAN-D4, r²SCAN+rVV10 and, in all but the dearest crystals, PBE0-D4 are single points on those structures. The compound is taken to stay this crystal and to evaporate whole: melting, other crystal forms, the loss of a ligand and decomposition weren't calculated, so a value doesn't show that it can be sublimed. In a check against measurements, rev-vdW-DF2 met our marks for enthalpies and temperatures, but missed our mark for changes between like compounds. They're mostly halides, carbonyls, cyclopentadienyls and β-diketonates, with no amide or alkoxide. Some vibrations, single points and gases' shapes were redone after its first scores. On 69 measured crystals the enthalpy's mean error was 13% in rev-vdW-DF2, 13% in r²SCAN-D4, 19% in r²SCAN+rVV10 and 11% in PBE0-D4, with biases of +8%, +3%, +17% and +3%. Part of that is the measurements', as two of one compound differ by 13% on average, in the 39 that have several. In rev-vdW-DF2 the change between 92 like pairs was off by 14 kJ/mol (81% of its mean size), with the right sign in 40 of the 53 changes of 10 kJ/mol or more. On 29, the kelvins at which a measured pressure is reached were off by 8%, 12%, 8% and 12%, in that order of methods, and the pressures by a mean 1.0, 1.6, 1.0 and 1.7 powers of ten. For the 16 metal-organics, hypothetical packings included, log10 of the calculated pressure over the measured one averaged +1.2, +1.9, +0.1 and +2.4, and 9 M(acac)3's entropies of sublimation were 12 to 20% too high, which r²SCAN+rVV10's high enthalpies offset. Hypothetical packings were off by 24% in 25 enthalpies and 15% in 6 temperatures, in rev-vdW-DF2. The worst temperature, ZrBr4's, was off by -44%."], "members": [{"member": "Fe2(CO)6(Se2) in P-1, COD 4343750", "rev-vdW-DF2": 91.0, "r²SCAN-D4": 91.1, "r²SCAN+rVV10": 101.7, "PBE0-D4": 94.6}, {"member": "Fe2(C3H6Se2)(CO)6 (C3H6Se2 is [Se-]CCC[Se-]) in P2_1, COD 4068363", "rev-vdW-DF2": 106.9, "r²SCAN-D4": 102.5, "r²SCAN+rVV10": 114.8, "PBE0-D4": 102.4}, {"member": "Fe2(C2H4OSe2)(CO)6 (C2H4OSe2 is [Se-]COC[Se-]) in P2_1, COD 4080978", "rev-vdW-DF2": 107.1, "r²SCAN-D4": 104.3, "r²SCAN+rVV10": 116.4, "PBE0-D4": 104.7}, {"member": "Fe2(C4H8Se2)(CO)6 (C4H8Se2 is CC(C[Se-])C[Se-]) in Pnma, COD 7036735", "rev-vdW-DF2": 105.8, "r²SCAN-D4": 101.7, "r²SCAN+rVV10": 115.4, "PBE0-D4": 103.8}, {"member": "Fe2(C5H10Se2)(CO)6 (C5H10Se2 is CC(C)(C[Se-])C[Se-]) in Pnma, COD 7036736", "note": "The crystal wasn't fully relaxed, and has a force of 0.04 eV/Å.", "rev-vdW-DF2": 109.6, "r²SCAN-D4": 103.6, "r²SCAN+rVV10": 118.2}], "agreement": {"margin": 2.0, "all methods": {"on_each_member's_sign": {"agree": 5, "disagree": 0}, "on_each_pair's_order": {"agree": 4, "disagree": 0, "too_close_to_tell": 6}}, "r²SCAN-D4 against rev-vdW-DF2": {"on_each_member's_sign": {"agree": 5, "disagree": 0}, "on_each_pair's_order": {"agree": 4, "disagree": 0, "too_close_to_tell": 6}, "mean_difference": -3.44, "mean_absolute_difference_as_percent_of_the_mean_size": 3.3, "mean_absolute_difference_in_changes_between_members_as_percent_of_their_mean_size": 35.8}, "r²SCAN+rVV10 against rev-vdW-DF2": {"on_each_member's_sign": {"agree": 5, "disagree": 0}, "on_each_pair's_order": {"agree": 6, "disagree": 0, "too_close_to_tell": 4}, "mean_difference": 9.22, "mean_absolute_difference_as_percent_of_the_mean_size": 8.9, "mean_absolute_difference_in_changes_between_members_as_percent_of_their_mean_size": 17.1}, "PBE0-D4 against rev-vdW-DF2": {"on_each_member's_sign": {"agree": 4, "disagree": 0}, "on_each_pair's_order": {"agree": 3, "disagree": 0, "too_close_to_tell": 3}, "mean_difference": -1.32, "mean_absolute_difference_as_percent_of_the_mean_size": 3.0, "mean_absolute_difference_in_changes_between_members_as_percent_of_their_mean_size": 50.0}}}, {"quantity": "the temperature at which the crystal's vapour pressure is 133 Pa, in K", "methods_and_checks": ["Plane-wave PAW DFT in VASP 6.6.1, at 520 eV, without spin–orbit coupling. rev-vdW-DF2 relaxed the crystal, with its cell and in its starting symmetry unless a mode at Γ proved clearly unstable, and the free molecule. r²SCAN-D4, r²SCAN+rVV10 and, in all but the dearest crystals, PBE0-D4 are single points on those structures. The compound is taken to stay this crystal and to evaporate whole: melting, other crystal forms, the loss of a ligand and decomposition weren't calculated, so a value doesn't show that it can be sublimed. Every method shares rev-vdW-DF2's harmonic vibrations. The crystal has no thermal expansion or disorder, which overstates the entropy of sublimation and the pressure. The gas is ideal, with one conformer and any mirror image. Above its melting point the real pressure is the liquid's, which is lower. In a check against measurements, rev-vdW-DF2 met our marks for enthalpies and temperatures, but missed our mark for changes between like compounds. They're mostly halides, carbonyls, cyclopentadienyls and β-diketonates, with no amide or alkoxide. Some vibrations, single points and gases' shapes were redone after its first scores. On 69 measured crystals the enthalpy's mean error was 13% in rev-vdW-DF2, 13% in r²SCAN-D4, 19% in r²SCAN+rVV10 and 11% in PBE0-D4, with biases of +8%, +3%, +17% and +3%. Part of that is the measurements', as two of one compound differ by 13% on average, in the 39 that have several. In rev-vdW-DF2 the change between 92 like pairs was off by 14 kJ/mol (81% of its mean size), with the right sign in 40 of the 53 changes of 10 kJ/mol or more. On 29, the kelvins at which a measured pressure is reached were off by 8%, 12%, 8% and 12%, in that order of methods, and the pressures by a mean 1.0, 1.6, 1.0 and 1.7 powers of ten. For the 16 metal-organics, hypothetical packings included, log10 of the calculated pressure over the measured one averaged +1.2, +1.9, +0.1 and +2.4, and 9 M(acac)3's entropies of sublimation were 12 to 20% too high, which r²SCAN+rVV10's high enthalpies offset. Hypothetical packings were off by 24% in 25 enthalpies and 15% in 6 temperatures, in rev-vdW-DF2. The worst temperature, ZrBr4's, was off by -44%."], "members": [{"member": "Fe2(CO)6(Se2) in P-1, COD 4343750", "rev-vdW-DF2": 318.0, "r²SCAN-D4": 318.0, "r²SCAN+rVV10": 358.0, "PBE0-D4": 331.0}, {"member": "Fe2(C3H6Se2)(CO)6 (C3H6Se2 is [Se-]CCC[Se-]) in P2_1, COD 4068363", "rev-vdW-DF2": 359.0, "r²SCAN-D4": 343.0, "r²SCAN+rVV10": 387.0, "PBE0-D4": 343.0}, {"member": "Fe2(C2H4OSe2)(CO)6 (C2H4OSe2 is [Se-]COC[Se-]) in P2_1, COD 4080978", "rev-vdW-DF2": 355.0, "r²SCAN-D4": 345.0, "r²SCAN+rVV10": 387.0, "PBE0-D4": 346.0}, {"member": "Fe2(C4H8Se2)(CO)6 (C4H8Se2 is CC(C[Se-])C[Se-]) in Pnma, COD 7036735", "rev-vdW-DF2": 362.0, "r²SCAN-D4": 347.0, "r²SCAN+rVV10": 397.0, "PBE0-D4": 355.0}], "agreement": {"margin": 5.0, "all methods": {"on_each_member's_sign": {"agree": 4, "disagree": 0}, "on_each_pair's_order": {"agree": 3, "disagree": 0, "too_close_to_tell": 3}}, "r²SCAN-D4 against rev-vdW-DF2": {"on_each_member's_sign": {"agree": 4, "disagree": 0}, "on_each_pair's_order": {"agree": 3, "disagree": 0, "too_close_to_tell": 3}, "mean_difference": -10.2, "mean_absolute_difference_as_percent_of_the_mean_size": 2.9, "mean_absolute_difference_in_changes_between_members_as_percent_of_their_mean_size": 39.0}, "r²SCAN+rVV10 against rev-vdW-DF2": {"on_each_member's_sign": {"agree": 4, "disagree": 0}, "on_each_pair's_order": {"agree": 4, "disagree": 0, "too_close_to_tell": 2}, "mean_difference": 33.8, "mean_absolute_difference_as_percent_of_the_mean_size": 9.7, "mean_absolute_difference_in_changes_between_members_as_percent_of_their_mean_size": 28.7}, "PBE0-D4 against rev-vdW-DF2": {"on_each_member's_sign": {"agree": 4, "disagree": 0}, "on_each_pair's_order": {"agree": 4, "disagree": 0, "too_close_to_tell": 2}, "mean_difference": -4.75, "mean_absolute_difference_as_percent_of_the_mean_size": 3.2, "mean_absolute_difference_in_changes_between_members_as_percent_of_their_mean_size": 65.4}}}]}